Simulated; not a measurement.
{"stack": "Al₂O₃ on Ge(001)", "model": "The clean cell has 242 atoms and is 11.4 × 11.4 Å in the plane. It repeats 17 Å of Ge and 13 Å of amorphous Al₂O₃, with no vacuum. The cell is a periodic stack of 17 Å of Ge(001), at its own r²SCAN lattice in the plane, and 13 Å of amorphous Al₂O₃, of about 3.1 g/cm³. The channel's two faces have 25 Ge–O and 4 Ge–H bonds, and 2 Ge–Ge between their own atoms. The film has just enough oxygen to close every shell. The learned potentials NEP89 and PET-MAD melted the film and cooled it over about 140 ps, with restraints that kept the faces' chosen bonds, the layers and a small dipole, and kept it from crystallising. It was chosen from several such quenches for a clean gap and a weak field in the channel, in r²SCAN. r²SCAN made and undid 12 defects in it, to let it settle, and relaxed its atoms and its period. A real interface has many local structures, and this is only one model. ", "method": "Plane-wave PAW DFT, with waves that fade out about a cutoff of 510 eV and end at 561, the one k-point (¼, ¼, ¼) and 0.01 eV of Gaussian smearing. The meta-GGA r²SCAN and the screened hybrid HSE06 each relaxed all the atoms, at a fixed lattice. A layer's band edges are calculated apart, in the same functional on a k-mesh, and lined up by the potential at its inner atoms. They are the bulk material's, and lack a thin layer's confinement, though a monolayer's are those of the lone sheet. A crystal's have r²SCAN's shift from spin–orbit coupling, which nothing else has, and a glass's lie in the tails of its bands. The edges of Ge are its own crystal's, unstrained, over the whole zone and with r²SCAN's shift from spin–orbit coupling. The edges of amorphous Al₂O₃ are the mean highest filled and lowest empty levels of 6 bulk cells of about 110 atoms. They lie in its bands' tails, lack spin–orbit coupling, and in HSE06 scatter by 0.16 and 0.10 eV. Learned potentials quenched those cells, which were picked from more for a low energy and a wide gap, and DFT relaxed them.", "known_errors": "Against 36 measured valence offsets at insulators, HSE06 was 0.73 eV off on average (36% of their size), mostly too low. That missed our marks, but beat predicting no change between like cases. Against 21 measured barriers for electrons, counted from either edge of the channel, HSE06 was 0.62 eV off on average (19% of their size). That missed our marks, but beat predicting no change between like cases. Laboratories differ by over 1 eV on several of these pairs, and many samples have an interlayer that these stacks lack. This stack's HSE06 barrier for holes from Ge into amorphous Al₂O₃, as a mean over its interfaces, is 0.90 eV (28%) under one laboratory's measurement. So small an interface with a glass has a dipole of its own: over the unstrained models of SiO₂ on Si(001), HSE06's barrier for holes runs from 3.4 to 4.1 eV, a range of 18%. G₀W₀'s edges aren't shown to be better than the hybrids'.", "band_offsets": [{"at": "interface 1, the upper (001) face of Ge under Al₂O₃", "from": "Ge", "into": "amorphous Al₂O₃", "barrier for holes, eV": {"HSE06": 2.28, "HISS": 2.7, "TASK": 1.81, "r²SCAN": 1.65}, "barrier for electrons, eV": {"HSE06": 2.49, "HISS": 2.88, "TASK": 3.58, "r²SCAN": 2.46}}, {"at": "interface 2, the lower (001) face of Ge under Al₂O₃", "from": "Ge", "into": "amorphous Al₂O₃", "barrier for holes, eV": {"HSE06": 2.26, "HISS": 2.7, "TASK": 1.77, "r²SCAN": 1.65}, "barrier for electrons, eV": {"HSE06": 2.52, "HISS": 2.88, "TASK": 3.62, "r²SCAN": 2.46}}], "layers": [{"material": "Ge", "heights_angstrom": [0.1, 16.7], "bulk_gap_eV": {"HSE06": 0.67, "HISS": 0.93, "TASK": 0.73, "r²SCAN": 0.26}, "the edges' shifts by G₀W₀ from HSE06, in the bulk crystal, eV": {"valence": -0.51, "conduction": -0.39}, "HSE06's slope of an electron's energy along z, eV/nm, by a fit that is drawn towards zero where the sites scatter": 0.0}, {"material": "amorphous Al₂O₃", "heights_angstrom": [16.7, 29.9], "bulk_gap_eV": {"HSE06": 5.44, "HISS": 6.51, "TASK": 6.12, "r²SCAN": 4.37}, "HSE06's slope of an electron's energy along z, eV/nm, by a fit that is drawn towards zero where the sites scatter": 0.02}], "this_cell's_own_gap_at_its_k_point_eV": {"HSE06": 1.19, "HISS": 1.45, "TASK": 1.18, "r²SCAN": 0.79}, "structure_in_HSE06": {"lattice_angstrom": [[11.352, 0.0, 0.0], [0.0, 11.352, 0.0], [0.968, 0.442, 29.806]], "symbols": ["Ge", "Ge", "Ge", "Ge", "Ge", "Ge", "Ge", "Ge", "Ge", "Ge", "Ge", "Ge", "Ge", "Ge", "Ge", "Ge", "Ge", "Ge", "Ge", "Ge", "Ge", "Ge", "Ge", "Ge", "Ge", "Ge", "Ge", "Ge", "Ge", "Ge", "Ge", "Ge", "Ge", "Ge", "Ge", "Ge", "Ge", "Ge", "Ge", "Ge", "Ge", "Ge", "Ge", "Ge", "Ge", "Ge", "Ge", "Ge", "Ge", "Ge", "Ge", "Ge", "Ge", "Ge", "Ge", "Ge", "Ge", "Ge", "Ge", "Ge", "Ge", "Ge", "Ge", "Ge", "Ge", "Ge", "Ge", "Ge", "Ge", "Ge", "Ge", "Ge", "Ge", "Ge", "Ge", "Ge", "Ge", "Ge", "Ge", "Ge", "Ge", "Ge", "Ge", "Ge", "Ge", "Ge", "Ge", "Ge", "Ge", "Ge", "Ge", "Ge", "Ge", "Ge", "Ge", "Ge", "O", "O", "O", "O", "O", "H", "O", "H", "O", "O", "O", "O", "O", "O", "O", "O", "O", "H", "O", "H", "O", "O", "O", "Al", "O", "Al", "Al", "O", "O", "O", "O", "O", "O", "O", "O", "O", "Al", "O", "O", "Al", "O", "O", "O", "O", "Al", "O", "Al", "Al", "O", "O", "Al", "Al", "O", "Al", "Al", "Al", "Al", "Al", "O", "Al", "O", "Al", "Al", "Al", "Al", "O", "O", "O", "Al", "O", "O", "Al", "Al", "O", "Al", "O", "O", "O", "Al", "Al", "Al", "O", "Al", "Al", "O", "O", "Al", "Al", "Al", "O", "O", "Al", "O", "O", "Al", "O", "O", "O", "Al", "Al", "Al", "O", "Al", "O", "Al", "O", "O", "O", "O", "O", "O", "O", "Al", "O", "O", "O", "Al", "O", "O", "O", "O", "Al", "O", "O", "O", "Al", "O", "O", "O", "Al", "O", "O", "Al", "O", "O", "O", "O", "O", "Al", "O", "Al", "Al", "Al", "Al", "Al", "Al"], "positions_angstrom": [[2.06, 1.96, 0.53], [4.39, 4.24, 0.49], [1.08, 6.55, 0.81], [5.01, 10.56, 0.44], [7.47, 1.43, 0.68], [10.6, 4.88, 0.75], [7.47, 7.45, 0.82], [9.88, 9.71, 0.86], [0.31, 3.05, 1.94], [3.35, 0.32, 1.9], [0.24, 8.48, 2.07], [3.08, 5.75, 1.96], [5.97, 2.94, 1.92], [8.78, 0.08, 2.18], [5.84, 8.8, 1.99], [8.85, 5.86, 2.1], [1.76, 4.32, 3.48], [4.64, 1.6, 3.51], [1.75, 10.13, 3.23], [4.47, 7.26, 3.34], [7.34, 4.42, 3.37], [10.29, 1.56, 3.39], [7.34, 10.02, 3.54], [10.19, 7.24, 3.62], [0.36, 0.14, 4.78], [3.17, 2.96, 4.91], [0.32, 5.76, 4.88], [3.09, 8.69, 4.77], [5.99, 0.14, 4.91], [8.8, 2.98, 4.78], [5.94, 5.86, 4.79], [8.77, 8.66, 4.98], [1.73, 1.53, 6.29], [4.56, 4.44, 6.26], [1.7, 7.25, 6.24], [4.52, 10.06, 6.25], [7.42, 1.57, 6.28], [10.22, 4.37, 6.26], [7.35, 7.21, 6.31], [10.26, 10.12, 6.26], [0.28, 2.96, 7.68], [3.14, 0.11, 7.7], [0.28, 8.65, 7.68], [3.13, 5.84, 7.67], [5.98, 3.0, 7.68], [8.84, 0.16, 7.7], [5.94, 8.66, 7.69], [8.81, 5.79, 7.68], [1.71, 4.4, 9.09], [4.57, 1.56, 9.11], [1.71, 10.06, 9.09], [4.54, 7.25, 9.1], [7.41, 4.38, 9.11], [10.24, 1.57, 9.13], [7.39, 10.08, 9.09], [10.21, 7.23, 9.11], [0.32, 0.15, 10.5], [3.09, 2.94, 10.51], [0.3, 5.82, 10.54], [3.1, 8.65, 10.5], [6.01, 0.17, 10.54], [8.81, 2.97, 10.54], [5.99, 5.83, 10.46], [8.78, 8.65, 10.53], [1.69, 1.53, 12.01], [4.56, 4.4, 11.82], [1.7, 7.28, 11.98], [4.51, 10.08, 11.87], [7.44, 1.57, 12.02], [10.25, 4.35, 11.95], [7.35, 7.22, 11.96], [10.23, 10.12, 11.88], [0.2, 2.86, 13.46], [3.14, 0.08, 13.39], [0.27, 8.77, 13.36], [3.17, 5.78, 13.25], [5.93, 3.05, 13.31], [8.96, 0.17, 13.42], [5.87, 8.67, 13.3], [8.83, 5.78, 13.33], [1.8, 4.32, 14.64], [4.65, 1.5, 14.72], [1.65, 10.16, 14.92], [4.47, 7.21, 14.75], [7.45, 4.33, 14.78], [10.13, 1.62, 15.16], [7.36, 10.1, 14.6], [10.19, 7.32, 14.69], [0.57, 0.44, 16.56], [3.1, 2.79, 16.11], [0.42, 5.9, 15.83], [2.78, 8.36, 16.16], [6.45, 0.5, 15.97], [7.93, 2.48, 16.38], [6.26, 6.06, 16.0], [8.55, 8.58, 16.03], [1.76, 1.91, 17.08], [7.45, 7.25, 16.67], [1.5, 7.06, 16.82], [0.36, -0.37, 18.07], [3.58, 3.54, 17.64], [-0.3, 5.22, 17.01], [3.6, 9.12, 17.46], [5.95, 0.16, 17.36], [8.7, 2.33, 18.05], [5.78, 5.85, 17.72], [9.09, 9.5, 17.38], [3.94, 3.77, 29.38], [9.5, 9.19, 29.89], [7.29, 12.1, 29.7], [2.58, 1.36, 29.01], [6.23, 5.2, 28.89], [2.54, 7.32, 28.97], [5.54, 10.51, 28.9], [9.58, 2.59, 29.41], [10.98, 5.04, 29.18], [7.99, 7.46, 28.9], [11.77, 10.78, 29.29], [6.24, 19.85, 22.11], [8.4, 3.11, 21.6], [4.87, 20.95, 26.95], [-4.28, 18.32, 22.28], [18.11, 9.86, 23.11], [-3.2, 16.05, 25.66], [7.13, 9.11, 24.83], [8.11, 1.88, 20.34], [9.98, 0.38, 27.57], [16.65, 4.76, 24.52], [9.03, 11.56, 24.98], [19.49, 18.92, 19.39], [6.37, 3.14, 17.38], [7.37, 2.75, 24.55], [12.34, 6.75, 18.59], [21.11, 3.73, 20.67], [8.52, 2.13, 26.88], [14.59, 10.14, 26.36], [24.46, 5.09, 27.86], [9.04, -3.72, 26.4], [10.7, 8.9, 27.65], [31.2, -1.02, 22.67], [10.71, 8.25, 25.93], [6.33, -4.48, 26.47], [9.93, 15.74, 25.38], [4.52, 7.49, 21.26], [14.11, -2.85, 26.97], [13.84, 3.01, 20.22], [17.38, 11.27, 20.22], [8.97, 8.66, 27.93], [14.1, 14.44, 26.68], [12.12, 5.91, 24.72], [12.4, 22.25, 24.56], [9.76, 10.24, 23.96], [18.4, 2.4, 18.97], [4.9, 11.94, 23.06], [10.0, -2.9, 24.17], [17.95, 7.35, 18.55], [0.87, 26.93, 25.18], [13.49, -4.52, 27.27], [13.48, 11.04, 28.99], [8.35, 9.36, 18.99], [11.2, 4.57, 20.03], [12.67, 12.58, 25.05], [5.11, -0.99, 23.87], [7.39, 6.43, 23.95], [8.87, 13.18, 24.28], [17.02, 2.95, 26.81], [10.27, 12.05, 20.55], [11.7, -1.58, 19.37], [16.14, -2.18, 18.69], [8.81, 13.02, 22.56], [15.65, -7.91, 23.81], [13.04, -0.38, 27.22], [14.64, 21.27, 29.45], [4.83, 1.81, 24.31], [2.7, 16.27, 20.33], [10.13, 2.26, 27.75], [21.39, -4.26, 23.05], [23.76, 4.96, 21.27], [14.45, -0.88, 21.09], [-3.72, 7.46, 25.37], [5.24, 19.14, 29.06], [10.75, -5.15, 19.33], [3.43, 15.71, 27.63], [16.53, 1.46, 26.05], [15.21, 20.41, 23.76], [12.71, -0.66, 20.69], [4.56, 3.29, 22.06], [12.25, 14.03, 24.05], [5.79, 1.25, 19.2], [6.58, 0.37, 26.17], [2.11, 12.79, 26.75], [-8.76, 21.36, 24.64], [14.3, 6.57, 21.08], [7.72, 10.64, 20.05], [6.41, 9.96, 26.26], [-4.05, 3.22, 26.31], [12.25, 15.18, 26.95], [13.04, 5.08, 18.8], [-1.49, 13.57, 19.53], [10.07, 9.15, 19.83], [8.4, 0.31, 26.71], [-5.7, 6.12, 21.7], [7.26, 15.56, 22.33], [-7.64, 0.58, 26.46], [13.93, 3.24, 23.5], [1.26, 8.32, 19.18], [17.95, 3.93, 19.73], [4.46, 10.39, 19.93], [5.25, 4.22, 18.4], [4.43, 7.59, 24.39], [-2.58, 6.97, 21.82], [-0.08, 10.88, 23.15], [11.26, 10.56, 27.43], [14.8, 12.0, 22.01], [7.91, 9.95, 27.31], [22.57, 21.41, 25.58], [12.32, 1.88, 22.32], [15.23, 8.61, 28.43], [10.44, 15.39, 27.04], [17.61, 0.15, 21.99], [3.76, 5.87, 26.72], [5.62, 15.77, 21.14], [0.06, 14.41, 18.98], [0.57, 2.16, 27.48], [14.87, -2.37, 22.0], [4.89, 6.33, 25.44], [16.41, 7.67, 19.58], [1.7, 6.69, 23.58], [8.55, 11.66, 21.35], [12.02, -4.37, 26.14], [22.51, 7.36, 21.72], [10.3, 2.88, 24.42], [21.73, 17.13, 24.23], [6.48, 9.15, 18.21], [11.62, 11.78, 21.65], [15.71, -6.58, 19.83], [1.84, 3.14, 18.57], [12.74, 17.95, 21.92], [6.39, 6.82, 28.28], [-4.25, 4.57, 24.09], [2.72, 13.74, 21.87], [9.79, 18.78, 20.33]]}, "run_times": ["r²SCAN relaxation (242 atoms): 102 s on 16 vCPUs (AMD EPYC).", "r²SCAN single point with a search for lower states in the DFT code (242 atoms): 150 s on 16 vCPUs (AMD EPYC).", "HSE06 relaxation (242 atoms): 231 s on 32 vCPUs (AMD EPYC).", "HSE06 single point with a search for lower states in the DFT code (242 atoms): 51 s on one H100.", "HISS single point with a search for lower states in the DFT code (242 atoms): 83 s on one H200.", "TASK single point with a search for lower states in the DFT code (242 atoms): 160 s on 16 vCPUs (AMD EPYC)."]}